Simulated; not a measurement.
{"formula": "RuSbS", "space_group": "P2_1/c", "property": "point defect", "of": {"defect": "interstitial H"}, "method": {"name": "DD-RSH-CAM supercell at one k-point, with the atoms held where r²SCAN left them after a search in PBEsol, and corrected for its size", "program": "VASP 6.6.1, with our DFT code for the band gap and the permittivities, our DFT code for the step to the valence-band top, and pydefect 0.10.1 for the correction", "known_error": "This sort of defect wasn't checked systematically, but donors' levels deeper than 0.1 eV were 0.4 eV from measured ones on average, and anion vacancies' 0.2 eV. Any check of this hybrid's levels against measurement, here or in the notes, used r²SCAN's step from the supercell's highest filled level to the valence-band top. None was repeated with the hybrid's own step, which is used here. That step is calculated in our DFT code, and is taken to be the same in VASP."}, "notes": ["Charges from +1 to −1 were calculated, in a supercell of 72 atoms whose images lie 11.7 Å apart. There, at one mean-value k-point, away from Γ, VASP relaxed 14 defect structures with PBEsol, and then, with r²SCAN, the best at each charge that the defect held. A relaxation stops, often at its first step in the second functional, once it is predicted to gain under 4 meV more in the first or 8 meV in the second, and that gain is counted. One that runs out of steps may have up to 50 meV left. The size correction (after Kumagai and Oba) uses a static permittivity of 26 to 28 by axis.", "This method has missed carriers that trap themselves on low-spin Co in its oxides, so it may miss one on Ru here, and a level near a band edge may in truth be deeper.", "Only its likeliest places were calculated, so a lower one may have been missed. Only the nearest neighbours are listed, so longer bonds may be left out."], "caution": "Some of these results are doubtful; see the notes after them.", "values": {"host_band_gap_eV": 1.31, "stable_charges": [1, 0, -1], "transition_levels": [{"charges": "+1/0", "above_valence_band_eV": 0.86, "below_conduction_band_eV": 0.45}, {"charges": "0/-1", "above_valence_band_eV": 0.99, "below_conduction_band_eV": 0.32}]}, "structure": {"cell": {"a": 6.221, "b": 6.158, "c": 6.232, "beta": 111.59}, "sites": [["Ru", "4e", 0.204, 0.0124, 0.1974], ["Sb", "4e", 0.3506, 0.6287, 0.1291], ["S", "4e", 0.1471, 0.1321, 0.8204]], "relaxed_in": "r²SCAN", "starting_structure": "a calculated one from the Materials Project"}, "ground_state": {"method": "r²SCAN", "program": "our DFT code", "energy_above_hull_meV_per_atom": 0, "magnetic_order": "none"}, "notes_on_the_results": {"notes": ["VASP then ran DD-RSH-CAM on three of the defect's structures and on the perfect cell, with the atoms held. Those are the states that were stable in r²SCAN or might become so, and the hybrid hasn't tested any other charge. The valence-band top is the perfect cell's highest level, moved by DD-RSH-CAM's own step from its k-point to the true top, and the gap of 1.3 eV is DD-RSH-CAM's by our DFT code. These values leave out spin–orbit coupling, which hardly changes the ground state's gap. The step from the perfect cell's highest filled level to the valence-band top is 0.21 eV, by two DD-RSH-CAM runs in our DFT code on r²SCAN's structures: the perfect supercell at its one k-point, and the crystal's own cell on a k-mesh. Having only one k-point shifts that level, usually downwards through the exact exchange, and counting the step from it cancels that error. DD-RSH-CAM's share of exact exchange falls from 100% at short range to 6% at long range, which is the inverse of the crystal's electronic permittivity, and is half way between at 0.3 Å. Where a band edge is made of d levels whose shell isn't full, DD-RSH-CAM's gap can be far too wide: by 1 to 3 eV in the monoxides from MnO to NiO (Liu et al., 2020, J. Phys.: Condens. Matter 32, 015502). In our tests it is 0.7 eV too wide in TiO₂, whose shell is empty, and in LiCoO₂, whose cobalt has no moment, it is 6.5 eV where HSE06 gives 4.2.", "As the Fermi level rises through the gap, the defect's charge goes from +1 to 0, then −1. (+1/0) lies 0.86 eV above the valence-band top and 0.45 eV below the conduction-band bottom. (0/−1) lies 0.99 eV above the valence-band top and 0.32 eV below the conduction-band bottom.", "Counting from the valence-band top, the study from r²SCAN's energies, in HSE06's gap of 1.5 eV, has (+1/0) at 1.23 eV; (0/−1) at 1.30 eV. That puts (+1/0) 0.31 eV and (0/−1) 0.24 eV below HSE06's conduction-band bottom.", "At a charge of +1, it has 1 Ru at 1.61 Å. At a charge of 0, with one unpaired electron and 46% of the atoms' spin on one Ru, it has 1 Ru at 1.60 Å. At a charge of −1, it has 1 Ru at 1.59 Å.", "The charge 0 is stable by only 0.07 eV, which is within this method's error, so it may not be stable at all.", "The remaining notes are on the crystal's structure and ground state.", "Without spin–orbit coupling, a narrow gap in r²SCAN of a compound of Sb, Te, Hg or Tl can be too wide as well as too narrow."]}, "run_times": {"this_property": ["Our DFT code, r²SCAN DFPT permittivity and Born charges with their ground state (12 atoms, 5×5×5 k-mesh, further k-points of its own for the field's response): 43 s on 16 vCPUs (AMD EPYC).", "Our DFT code, RPA@r²SCAN dielectric matrix at one q-point with its ground state (12 atoms, 4 k-points, 926 empty bands, 150 eV screening cutoff): 45 s on 16 vCPUs (Intel Xeon).", "Our DFT code, DD-RSH-CAM single point (12 atoms, 72 k-points): 2.2 min on 16 vCPUs (Intel Xeon).", "Our DFT code, DD-RSH-CAM's screened stand-in single point with band energies (12 atoms, 72 k-points, bands at 6 k-points): 3.3 min on 16 vCPUs (Intel Xeon).", "Our DFT code, r²SCAN single point (12 atoms, 40 k-points): 8 s on 4 vCPUs (Intel Xeon).", "Our DFT code, HSE06 single point with band energies (12 atoms, 72 k-points, bands at 6 k-points): 2.6 min on 16 vCPUs (Intel Xeon).", "Our DFT code, r²SCAN single point with band energies (12 atoms, 96 k-points, bands at 4 k-points): 9 s on 4 vCPUs (Intel Xeon).", "Our DFT code, r²SCAN DFPT Γ-point phonons, permittivity and Born charges with their ground state (12 atoms, 5×5×5 k-mesh, further k-points of its own for the field's response): 84 s on 16 vCPUs (AMD EPYC).", "pydefect, finite-size charge corrections, 16 runs: 2 to 3 s each on 4 vCPUs, summing to 37 s.", "Our DFT code, DD-RSH-CAM single point of the perfect supercell for the step to the valence-band top (72 atoms, 1 k-point): 72 s on 16 vCPUs (Intel Xeon).", "Our DFT code, DD-RSH-CAM single point with band edges for the step to the valence-band top (12 atoms, 100 k-points): 85 s on 16 vCPUs (Intel Xeon).", "Its runs, timed or not, include those on the perfect crystal, and the semilocal search for the defect's structures."]}}